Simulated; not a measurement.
{"material": "amorphous Sb₁₄Si₁₀Te₆₁Se₁₅", "family": "infrared chalcogenide glasses", "design": {"base": "Te", "second": "Si", "second_percent": 10, "third": "Sb", "third_percent": 14, "fourth": "Se", "fourth_percent": 15}, "nominal_atomic_percent": {"Sb": 14.0, "Se": 15.0, "Si": 10.0, "Te": 61.0}, "method": "One cell of this glass, which learned potentials quenched from the melt and DFT then relaxed. One cell's values scatter about the glass's. The melts were cooled under a load, which was chosen to bring six trial glasses near their measured densities. So fast a quench leaves more disorder than a real glass has, and the composition may really crystallise or unmix. VASP then calculated the cells in r²SCAN+rVV10 at one k-point, without spin. A cell counts as relaxed if no force is over 0.15 eV/Å. A learned potential proposes how the ions follow a strain or a field, and directions in which it slides are pinned. That can leave one cell's modulus a fifth too high. The moduli are Voigt's averages, an upper bound. Neighbours are counted within 0.4 Å of the sum of their covalent radii but not across four-membered rings, and their means are over the atoms. The mean bond length averages each kind of bond's median. The formation energy is from the elements' crystals and molecules, whose runs had their own cutoff and k-meshes, with no correction. The electrons' responses are plain r²SCAN's. The spectrum is of independent electrons on a finer mesh, with the empty bands raised by HSE06's shift. Tauc's line is fitted where α is 100,000 to 400,000 per cm. The index is at 1550 nm, from that spectrum alone. The index leaves out the defects' absorption, below the Tauc gap or under 0.25 eV in r²SCAN. A nearly gapless cell's index can be a fifth from the others'.", "check_against_measurements": {"summary": "Against measurements on chalcogenide films and glasses, this method's mean error, and its root-mean-square error in a change, were: density 3% low and 4% (32 cases, and 1 with no value); Young's modulus 14% low and 20% (32 cases); index 7% high and 11% (18 cases); dielectric constant κ 4% high and 24% (8 cases, and 2 with no value); Tauc gap 22% low and 29% (27 cases). Over amorphous materials of all sorts, they were 1% high and 2% for 50 bond lengths, and 1% high and 13% for 53 coordination numbers. Between like materials the Tauc gap did no better than predicting no change. There were too few cases to judge dielectric constant κ. No formation energy or thermal conductivity was compared.", "properties": {"density": {"bar": "met", "least_change_taken_as_resolved": "10%"}, "Young's modulus": {"bar": "missed, with an error in a change of 20%, against a bar of 13% and 44% for predicting no change", "least_change_taken_as_resolved": "22%"}, "refractive index": {"bar": "missed, with an error in a change of 11%, against a bar of 3.5% and 22% for predicting no change", "least_change_taken_as_resolved": "13%"}, "mean bond length": {"bar": "missed, with an error in a change of 2.7% among films, against a bar of 2% and 22% for predicting no change", "least_change_taken_as_resolved": "4%"}, "mean coordination number": {"bar": "missed, with an error in a change of 13% (15% among films), against a bar of 10% and 69% for predicting no change", "least_change_taken_as_resolved": "17%"}}, "failed": {"Tauc gap, between like materials": "an error in a change of 29%, against a bar of 9% and 24% for predicting no change"}}, "atoms_in_the_cell": {"Sb": 14, "Se": 15, "Si": 10, "Te": 61}, "density_g_per_cm3": 5.171, "youngs_modulus_gpa": 14.786, "mean_coordination": 2.44, "mean_bond_length_angstrom": 2.684, "formation_energy_ev_per_atom": -0.025, "refractive_index": 4.088, "tauc_gap_ev": 0.726, "bulk_modulus_gpa": 12.405, "shear_modulus_gpa": 5.681, "hse06_gap_between_levels_at_gamma_ev": 0.525, "failures": ["It gave no response to a field. Its gap in r²SCAN is under 0.25 eV, which is too narrow for a finite field."], "structure_from_the_learned_potential": {"cubic_cell_side_angstrom": 15.103, "positions_angstrom": {"Sb": [[12.514, 10.725, 14.36], [1.312, 3.024, 1.504], [13.024, 7.308, 10.756], [10.946, 4.16, 0.91], [4.221, 1.579, 0.009], [5.851, 6.862, 5.753], [1.508, 3.465, 8.48], [10.555, 13.179, 11.365], [8.853, 6.438, 10.179], [10.985, 12.26, 3.709], [2.012, 7.161, 2.257], [6.476, 0.571, 6.907], [3.9, 13.618, 11.398], [8.274, 3.978, 7.229]], "Se": [[11.143, 8.048, 12.47], [5.478, 11.882, 1.681], [1.86, 4.753, 12.898], [3.875, 3.936, 9.721], [3.58, 13.467, 14.094], [6.816, 5.561, 8.942], [7.156, 10.668, 4.913], [4.762, 11.243, 10.613], [3.686, 9.65, 3.666], [0.879, 5.831, 9.488], [3.929, 11.782, 6.756], [7.337, 12.429, 8.049], [5.919, 10.272, 13.737], [10.062, 2.113, 6.112], [3.911, 1.586, 12.495]], "Si": [[5.833, 8.939, 4.124], [6.837, 10.303, 0.741], [12.1, 6.959, 14.233], [4.312, 11.469, 14.848], [1.775, 2.507, 12.516], [6.042, 10.925, 6.908], [6.835, 12.108, 10.285], [10.266, 2.83, 4.037], [2.945, 9.959, 5.807], [2.664, 5.446, 10.857]], "Te": [[10.852, 5.411, 8.335], [8.695, 10.575, 11.228], [11.428, 9.731, 4.834], [6.801, 0.495, 0.366], [12.797, 0.1, 8.516], [6.839, 8.1, 2.002], [8.852, 6.47, 5.12], [15.081, 5.462, 1.256], [14.481, 1.479, 2.908], [1.444, 4.362, 5.124], [3.033, 0.969, 4.675], [0.183, 8.88, 11.605], [0.52, 12.362, 9.06], [5.668, 3.081, 6.005], [9.31, 9.09, 8.719], [5.137, 4.305, 0.289], [11.801, 3.392, 10.106], [0.829, 7.158, 5.398], [8.693, 12.684, 13.572], [12.2, 9.24, 8.82], [1.197, 12.711, 11.673], [13.882, 3.903, 6.679], [12.677, 4.569, 13.778], [9.243, 3.504, 11.241], [6.013, 4.338, 12.684], [12.424, 4.019, 3.373], [9.913, 1.336, 13.72], [8.13, 1.88, 9.243], [0.424, 9.549, 8.898], [0.37, 1.553, 14.366], [14.907, 11.254, 2.57], [12.777, 9.026, 2.506], [6.076, 8.673, 8.086], [6.261, 1.597, 2.904], [0.496, 1.709, 10.521], [3.782, 5.325, 3.473], [3.691, 7.724, 11.293], [9.276, 10.761, 0.586], [3.252, 7.788, 7.144], [2.211, 10.076, 14.832], [11.903, 12.673, 7.912], [1.582, 14.735, 2.798], [10.042, 0.624, 2.753], [6.641, 14.331, 4.345], [6.208, 7.016, 12.425], [3.381, 7.571, 14.965], [12.005, 0.599, 12.087], [1.643, 0.307, 7.002], [0.511, 10.384, 5.695], [14.474, 12.538, 0.077], [4.186, 0.056, 8.451], [13.609, 13.174, 4.178], [12.886, 11.638, 11.734], [10.0, 13.458, 6.014], [11.784, 0.923, 0.677], [7.169, 14.344, 11.333], [13.542, 6.756, 6.775], [8.409, 4.448, 3.262], [10.599, 7.054, 1.133], [14.188, 8.364, 14.698], [13.807, 0.836, 6.034]]}}, "structure_relaxed_by_dft": {"cubic_cell_side_angstrom": 15.208, "positions_angstrom": {"Sb": [[12.527, 10.858, 14.432], [1.307, 3.145, 1.484], [13.1, 7.451, 10.708], [10.971, 4.21, 0.866], [4.342, 1.665, 0.319], [5.583, 6.969, 5.705], [2.466, 3.04, 8.629], [10.604, 13.258, 11.292], [8.986, 6.591, 10.152], [10.912, 12.266, 3.836], [2.04, 7.303, 2.245], [6.403, 0.553, 7.117], [3.726, 13.736, 11.514], [8.334, 4.061, 7.293]], "Se": [[11.179, 8.028, 12.47], [5.574, 11.975, 1.61], [2.14, 4.738, 12.969], [4.492, 3.646, 10.168], [3.823, 13.6, 14.185], [6.941, 5.687, 8.971], [7.108, 10.726, 4.983], [4.665, 11.385, 10.737], [3.651, 9.852, 3.598], [1.532, 5.52, 9.379], [3.804, 11.848, 6.793], [7.171, 12.546, 8.082], [5.909, 10.244, 13.812], [10.059, 2.239, 6.085], [4.175, 1.574, 12.899]], "Si": [[5.759, 9.075, 4.106], [6.89, 10.358, 0.677], [12.175, 7.038, 14.266], [4.367, 11.536, 14.9], [2.058, 2.476, 12.671], [5.922, 10.989, 6.945], [6.737, 12.218, 10.332], [10.352, 2.946, 4.0], [2.841, 10.075, 5.727], [3.123, 5.281, 10.954]], "Te": [[10.929, 5.463, 8.231], [8.639, 10.703, 11.222], [11.532, 9.716, 4.853], [6.909, 0.56, 0.565], [12.703, 0.422, 8.487], [6.882, 8.201, 2.046], [8.87, 6.344, 5.271], [15.181, 5.573, 1.3], [14.552, 1.537, 2.798], [1.294, 4.279, 5.297], [2.843, 0.635, 4.814], [0.117, 8.983, 11.601], [0.441, 12.521, 9.179], [5.794, 3.12, 6.126], [9.291, 9.184, 8.642], [5.271, 4.409, 0.542], [11.941, 3.63, 10.112], [0.777, 7.075, 5.353], [8.71, 12.798, 13.532], [12.158, 9.362, 8.788], [1.096, 12.707, 11.82], [13.977, 3.971, 6.785], [12.773, 4.627, 13.904], [9.421, 3.559, 11.282], [6.464, 4.291, 13.195], [12.481, 4.172, 3.346], [9.964, 1.224, 13.764], [8.291, 1.914, 9.366], [0.288, 9.675, 8.87], [0.427, 1.67, 14.41], [14.898, 11.405, 2.618], [12.835, 9.131, 2.482], [5.968, 8.76, 8.118], [6.414, 1.628, 3.137], [0.974, 1.564, 10.585], [3.752, 5.412, 3.535], [4.168, 7.565, 11.37], [9.331, 10.79, 0.412], [3.138, 7.875, 7.073], [2.222, 10.2, 14.95], [12.059, 12.969, 8.075], [1.488, 14.841, 2.674], [10.226, 0.68, 2.844], [6.519, 14.418, 4.557], [6.584, 6.96, 12.717], [3.285, 7.652, 14.971], [12.071, 0.501, 12.131], [1.093, 0.121, 6.911], [0.377, 10.339, 5.63], [14.404, 12.706, 0.12], [3.953, 0.134, 8.404], [13.53, 13.274, 4.206], [12.784, 11.509, 11.713], [10.004, 13.421, 6.214], [11.86, 1.008, 0.674], [7.108, 14.473, 11.348], [13.825, 6.869, 7.094], [8.443, 4.528, 3.244], [10.602, 7.106, 1.027], [14.233, 8.501, 14.712], [13.721, 0.966, 5.935]]}}, "run_times": ["melt and quench on a learned NEP in LAMMPS, and an anneal on PET-MAD-S 1.6, 6 runs (100 atoms): 993 to 1,283 s each on 4 vCPUs (AMD EPYC).", "r²SCAN+rVV10 relaxation in VASP, 6 runs (100 atoms): 545 to 3,151 s each on 16 vCPUs (AMD EPYC, Intel Xeon).", "a step, with no result, 4 runs: 89 to 181 s each on 16 vCPUs (AMD EPYC).", "r²SCAN+rVV10 elastic constants in VASP, 6 runs (100 atoms): 919 to 1,625 s each on 16 vCPUs (AMD EPYC, Intel Xeon).", "HSE06 levels in VASP, 4 runs (100 atoms): 198 to 321 s each on 16 vCPUs (AMD EPYC, Intel Xeon).", "r²SCAN optical spectrum in VASP, 4 runs (100 atoms): 484 to 863 s each on 16 vCPUs (AMD EPYC, Intel Xeon)."]}